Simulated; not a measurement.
{"formula": "Sr4Sb2O", "space_group": "P2_1/m", "property": "Mössbauer parameters", "of": {"nucleus": "121Sb"}, "method": {"name": "r²SCAN+rVV10", "program": "dft", "known_error": "In our tests its isomer shifts missed 16 measured ones by 0.5 mm/s on average, and its quadrupole couplings missed 83 measured ones of various elements, three of them Sb's, by 10% in the median."}, "notes": ["The parameters are for atoms at rest. Velocities are for the γ ray of 37.13 keV. The coupling is eQVzz, for the ground level's tabulated quadrupole moment Q of −543 mb (Stone, IAEA, INDC(NDS)-0833, 2021). A site's number counts its element's sites in the structure's order.", "The isomer shift is against InSb, from the density at the nucleus by a straight line that is fitted to the measured shifts of 16 sites. In our tests that line put InSb itself at +0.47 mm/s, and not at zero. How well it ranks similar crystals hasn't been tested.", "Spin–orbit coupling is left out, which can move the gradients at and beside Sb. In our tests it moved some heavy elements' by next to nothing, and Bi's in Bi₂Se₃ by over half.", "Where the asymmetry is near 1, the signs and Vzz's axis say little.", "The remaining notes are on the crystal's structure and ground state.", "Without spin–orbit coupling, a narrow gap in r²SCAN+rVV10 of a compound of Sb, Te, Hg or Tl can be too wide as well as too narrow."], "caution": "The crystal's structure or ground state is in some doubt; see the notes after the results.", "values": {"sites": {"Sb1": {"isomer_shift_mm_per_s": 1.4, "quadrupole_coupling_mm_per_s": -2.83, "Vzz_1e21_V_per_m2": 6.45, "asymmetry": 0.9, "Vzz_axis": "along b"}, "Sb2": {"isomer_shift_mm_per_s": 1.2, "quadrupole_coupling_mm_per_s": 5.25, "Vzz_1e21_V_per_m2": -12.0, "asymmetry": 0.7, "Vzz_axis": "along c"}}, "mean_isomer_shift_mm_per_s": 1.3}, "structure": {"cell": {"a": 6.962, "b": 7.236, "c": 9.708, "beta": 110.56}, "sites": [["Sr", "2e", 0.0701, 0.25, 0.3486], ["Sr", "2e", 0.1232, 0.25, 0.9486], ["Sr", "4f", 0.5049, 0.0077, 0.2658], ["Sb", "2e", 0.6951, 0.25, 0.0362], ["Sb", "2e", 0.7979, 0.25, 0.5806], ["O", "2e", 0.28, 0.25, 0.2082]], "relaxed_in": "r²SCAN+rVV10", "starting_structure": "a calculated one from the Alexandria database"}, "ground_state": {"method": "r²SCAN+rVV10", "program": "dft", "energy_above_hull_meV_per_atom": 105, "magnetic_order": "none"}, "notes_on_the_results": {"notes": ["By Löwdin's projections, Sb1's valence shell holds 1.46 s and 4.00 p electrons, of which the p orbital along the axis of Vzz holds 1.32 electrons, and the two across it 1.34 each on average; Sb2's valence shell holds 1.51 s and 4.06 p electrons, of which the p orbital along the axis of Vzz holds 1.40 electrons, and the two across it 1.33 each on average. These counts move charge from anions to cations, so they compare only between sites with like neighbours, and to about 0.03 electron. In our tests an imbalance of under 0.2 electron followed the gradient poorly. In a few test crystals an s electron was worth about −19 mm/s of shift, and a p electron +1.", "The remaining notes are on the crystal's structure and ground state.", "The crystal lies 105 meV per atom above another structure of this formula, one from the Materials Project in space group I4/mmm."]}, "run_times": {"this_property": ["r²SCAN+rVV10 single point with electric field gradients (14 atoms, 90 k-points): 26 s on 16 vCPUs (Intel Xeon).", "r²SCAN+rVV10 single point (14 atoms, 90 k-points): 28 s on 16 vCPUs (Intel Xeon).", "Together these used 14 vCPU-minutes."]}}